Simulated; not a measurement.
{"series": "ScI3*, on the clean faces of conductors", "what_changes": "the face", "about": "These values are gathered from the members' own records, and the series may have further members that aren't given here. A pair of members is compared in the methods that have both. The methods disagree on it if two put it in opposite orders, each by more than any stated margin, and it's otherwise too close to tell if one is within that margin. Signs are counted likewise. A percentage is null where the mean size is within the margin. Agreement between methods doesn't show that they're right.", "quantities": [{"quantity": "the energy of ScI3(g) → ScI3*, in eV", "methods_and_checks": ["Plane-wave PAW DFT. rev-vdW-DF2 made the structures and vibrations, from starts that learned potentials proposed, and r²SCAN+rVV10, optB88-vdW and RPBE are single points on those structures. optB88-vdW is close kin to rev-vdW-DF2, so their agreement shows little, and RPBE has no dispersion, so it binds large fragments too weakly. A star marks what is adsorbed. Each fragment is alone in its cell on a clean face, where a film that grows is crowded and rough. Energies are electronic, with no zero-point energy unless they say so. Against 9 binding energies of H, O and small molecules on Ru, Rh and Ir, derived from measurements, the mean absolute error was 0.33 eV (29% of the mean size) in rev-vdW-DF2, 0.49 (43%) in r²SCAN+rVV10, 0.33 (29%) in optB88-vdW and 0.29 (25%) in RPBE. In rev-vdW-DF2, all of them were too strong. RPBE's error is mostly that of NH₃ and two alkanes, which it binds too weakly or not at all. In rev-vdW-DF2, 7 differences between them of over 0.2 eV (0.61 on average) were 25% off, and 100% had the right sign. So rev-vdW-DF2 missed our pass mark (0.2 eV and 25%, with differences under 50% off and 85% right in sign). Trends between faces are barely tested. No measured case had a halogen, a precursor or a large ligand, or was on Mo or a compound. In all 26 whole reactions that were checked against tabulated enthalpies (of metal halides, carbonyls and RuO₄), all four methods put the way from the gaseous precursor to the film too far uphill, by a mean 1.6 to 1.9 eV a molecule (47% to 57% of the mean size). Their spread doesn't show this error, and how it's shared among the steps is unknown."], "members": [{"member": "Al₃Sc(111)", "rev-vdW-DF2": -3.6, "r²SCAN+rVV10": -3.71, "optB88-vdW": -3.65, "RPBE": -2.21}, {"member": "ScSi(010)", "rev-vdW-DF2": -4.22, "r²SCAN+rVV10": -4.43, "optB88-vdW": -4.34, "RPBE": -2.9}], "agreement": {"margin": 0.05, "all methods but RPBE": {"on_each_member's_sign": {"agree": 2, "disagree": 0}, "on_each_pair's_order": {"agree": 1, "disagree": 0}}, "all methods": {"on_each_member's_sign": {"agree": 2, "disagree": 0}, "on_each_pair's_order": {"agree": 1, "disagree": 0}}, "r²SCAN+rVV10 against rev-vdW-DF2": {"on_each_member's_sign": {"agree": 2, "disagree": 0}, "on_each_pair's_order": {"agree": 1, "disagree": 0}, "mean_difference": -0.16, "mean_absolute_difference_as_percent_of_the_mean_size": 4.1, "mean_absolute_difference_in_changes_between_members_as_percent_of_their_mean_size": 16.1}, "optB88-vdW against rev-vdW-DF2": {"on_each_member's_sign": {"agree": 2, "disagree": 0}, "on_each_pair's_order": {"agree": 1, "disagree": 0}, "mean_difference": -0.085, "mean_absolute_difference_as_percent_of_the_mean_size": 2.2, "mean_absolute_difference_in_changes_between_members_as_percent_of_their_mean_size": 11.3}, "RPBE against rev-vdW-DF2": {"on_each_member's_sign": {"agree": 2, "disagree": 0}, "on_each_pair's_order": {"agree": 1, "disagree": 0}, "mean_difference": 1.35, "mean_absolute_difference_as_percent_of_the_mean_size": 34.7, "mean_absolute_difference_in_changes_between_members_as_percent_of_their_mean_size": 11.3}}}]}